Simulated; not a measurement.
{"formula": "KFeH4P4O14", "space_group": "P-1", "property": "lattice thermal conductivity", "of": {"temperature_K": 600}, "method": {"name": "the phonons' Boltzmann equation with three-phonon, four-phonon and isotope scattering but none by spins, and wave-like tunnelling between branches, on forces from r²SCAN+U+rVV10", "program": "The DFT code, phono3py 4.13 and FourPhonon 1.3, with our own scripts for the force constants", "known_error": "In our tests near 300 K, some in PBEsol, crystals that were too anharmonic for this method or had imaginary modes came out at 0.3 to 4 times the measured value."}, "notes": ["The crystal is taken as perfectly ordered, and any mixing of its elements on one kind of site, as in a solid solution, would usually lower the conductivity, and greatly if their masses differ widely.", "The forces are those of the antiferromagnetic state that was calculated, at 0 K. Heat that the spins carry is left out, and so is their scattering of phonons. That scattering would lower the lattice's part, above all where the spins are disordered. In our test at 300 K, MnF₂, MnO and MnTe, and NiO and Fe₂O₃ with a U, came out at 0.7 to 1.4 times their measured conductivities, but Cr₂O₃ at 3.4 times.", "An element's sites are numbered in the order in which the structure lists them.", "Wavevectors q are in the reciprocal axes of the conventional cell.", "The remaining notes are on the crystal's structure and ground state.", "In our tests on oxides, the gap in r²SCAN with a U missed measured ones by 0.5 eV on average, and was about as often too wide as too narrow.", "r²SCAN+U+rVV10 can choose the wrong magnetic order, or give one to a crystal that really has none."], "caution": "Some of these results are doubtful; see the notes after them.", "structure": {"cell": {"a": 4.953, "b": 7.377, "c": 7.704, "alpha": 82.73, "beta": 83.56, "gamma": 75.21}, "sites": [["K", "1a", 0, 0, 0], ["Fe", "1c", 0, 0.5, 0], ["H", "2i", 0.115, 0.7897, 0.4205], ["H", "2i", 0.3096, -0.0082, 0.6147], ["P", "2i", 0.3192, 0.2332, 0.32], ["P", "2i", 0.4184, 0.611, 0.2371], ["O", "2i", 0.1762, 0.2657, 0.1518], ["O", "2i", 0.1711, 0.1566, 0.482], ["O", "2i", 0.2596, 0.6361, 0.0751], ["O", "2i", 0.2716, 0.4096, 0.7992], ["O", "2i", 0.3016, 0.7797, 0.3474], ["O", "2i", 0.3578, 0.433, 0.3613], ["O", "2i", 0.3799, 0.8939, 0.7147]], "relaxed_in": "r²SCAN+U+rVV10 (U = 2.5 eV on Fe)", "starting_structure": "a calculated one from the Open Quantum Materials Database"}, "values": {"conductivity_W_per_m_K": null}, "ground_state": {"method": "r²SCAN+U+rVV10", "program": "dft", "energy_above_hull_meV_per_atom": 0, "magnetic_order": "antiferromagnetic"}, "notes_on_the_results": {"notes": ["The conductivity isn't settled, since the calculation gives its phonons a mean width of 9.9% of their frequencies, which is too wide for the method, whose limit is 8%. That width may be the method's error, since the crystal has stiff bonds, with phonons up to 2999 cm⁻¹, and where such bonds swing, as in a molecular ion, this method can overstate four-phonon scattering. Without four-phonon scattering, whose calculated rates are unsure once they are so high, the mean width would be 3.9%. The fitted force constants give no imaginary phonon.", "Much of the heat would pass by tunnelling between modes, which this method overestimates in a crystal of weakly bound layers, chains or molecules. The solution itself came to 1.34 W/(m K), as a mean over directions. That and the figures below may be far off, and count as no values. In our tests, crystals that were too anharmonic mostly came out at 0.4 to 0.9 times their measured conductivities, but CuI at 4 times. The force constants were fitted to the forces in 70 randomly displaced supercells, with Born charges found by perturbation theory with PBEsol+U, on the crystal as relaxed in that, with a U of 3.5 eV on Fe.", "By direction, the solution came to 1.39 W/(m K) along a, 1.05 along b and 1.34 along c, and its principal values are 0.83, 1.53 and 1.66. The lowest lies 31° from b. The lowest isn't settled, since much of it is tunnelling between modes, which this method overestimates across weakly bound layers or chains.", "The heat capacity is 2.90 MJ/(m³ K). In displacements as large as classical thermal motion's, the cubic forces are 20% of the harmonic ones. The strongest bonds set that figure, which says little of a loosely held atom. Over all the modes, most of which carry little heat, the phonons' widths are on average 9.9% of their frequencies, and would be 3.9% without four-phonon scattering. Four-phonon collisions make 40% of the scattering of those that carry the heat.", "Half of the heat is carried by phonons below 57 cm⁻¹, and nine tenths below 373, in a spectrum that reaches 2999 and whose widest gap runs from 1335 to 2674. Half is carried by free paths of over 2.6 nm, in modes that hold 0.75% of the heat capacity. Half is carried by phonons that are faster than 2.7 km/s, and half by those that live longer than 1.1 ps. These medians follow whichever modes still carry the heat, so more scattering can raise them.", "By frequency, in steps of 100 cm⁻¹ from zero, the shares of the heat are 66, 14, 7, 4, 2 and 4%, with 4% above 600. By branch, counted from the lowest at each wavevector, the first 6 carry 23, 23, 14, 2, 2 and 1%, and the other 66 together 34%.", "These are the 8 modes with the largest shares of the heat on this mesh of 225 wavevectors, each with its number of equivalent wavevectors, its frequency, speed and lifetime, and their joint share: branch 3 at q = (0, 1/5, 0), ×2, 55 cm⁻¹, 6.0 km/s, 2.5 ps, 4.1%; branch 1 at q = (0, 1/5, 0), ×2, 21 cm⁻¹, 3.5 km/s, 6.7 ps, 3.7%; branch 2 at q = (0, 0, 1/5), ×2, 36 cm⁻¹, 4.6 km/s, 3.9 ps, 3.6%; branch 2 at q = (1/9, 0, −1/5), ×2, 31 cm⁻¹, 4.2 km/s, 5.3 ps, 3.2%; branch 2 at q = (1/9, 0, 0), ×2, 29 cm⁻¹, 5.1 km/s, 3.4 ps, 3.2%; branch 1 at q = (1/9, 0, 0), ×2, 22 cm⁻¹, 3.1 km/s, 7.4 ps, 2.7%; branch 1 at q = (1/9, 1/5, 0), ×2, 33 cm⁻¹, 4.0 km/s, 3.9 ps, 2.6%; branch 1 at q = (0, 0, 1/5), ×2, 25 cm⁻¹, 2.9 km/s, 5.1 ps, 1.9%. The modes nearest Γ also stand for the longer waves that the mesh misses, so their shares, and those of the lowest frequencies, depend on the mesh. The four-phonon rates are sampled at random, so the lifetime and share of a mode that is scattered mostly that way can be far off.", "It would be 45% higher without four-phonon scattering, the same with one isotope of each element, and the same by relaxation times, which treat every collision as resisting the flow. Tunnelling between modes gives 56% of it, or 0.76 W/(m K), which is left out of the shares of the heat above. Our own correction for the longest sound waves, which phono3py's mesh samples poorly, gives 7% of the conductivity. In grains of 100 nm, whose walls scatter every phonon, it is 1.30 W/(m K), or 97% as much. That includes 0.76 W/(m K) of tunnelling, which was calculated again with the walls' scattering added to the modes' widths. Of the heat in those grains, tunnelling aside, half is carried below 60 cm⁻¹ and nine tenths below 460, and the lowest three branches carry 58%. Tunnelling isn't calculated again for the mean values without four-phonon scattering and with one isotope of each element, but is held at 0.76 W/(m K).", "By the fitted force constants, the lowest optical mode at Γ is 73 cm⁻¹, with 84% of its kinetic energy on O (24% on O4 and 21% on O2) and 15% on P; and the lowest mode of the waves that double the cell, at q = (1/2, 1/2, 0), is 37 cm⁻¹, with 70% of its kinetic energy on O (22% on O4 and 15% on O1), 17% on P (14% on P1) and 13% on K. Under 40 cm⁻¹ the fit can be off by tens of cm⁻¹, and can hide a weak instability. A mode can be low because its atoms are heavy, so these shares needn't show which atom is held most loosely.", "At 600 K its phonons are strongly damped. Heat then also shifts their frequencies, which is left out, and can change the value by a third or more. The widths and the four-phonon share may be too high, and the conductivity too low, since the crystal has stiff bonds, with phonons up to 2999 cm⁻¹, and where such bonds swing, as in a molecular ion, this method can overstate four-phonon scattering. Hydrogen's zero-point motion is large, and its effect on the force constants is left out. In our test, r²SCAN gave LiH 1.5 times its measured conductivity, and NaH 3 times a pressed pellet's.", "A separate calculation of its harmonic spectrum, by frozen waves, found no imaginary mode at its own wavevectors."]}, "run_times": {"this_property": ["Drawing of randomly displaced supercells: 9 s on 4 vCPUs (AMD EPYC).", "r²SCAN+U+rVV10 single point, 74 runs (spin-polarised): from 21 s (144 atoms, 2 k-points) to 2.0 min (192 atoms, 4 k-points) on 16 vCPUs, summing to 63 min.", "PBEsol+U single point (48 atoms, 18 k-points, spin-polarised): 12 s on 16 vCPUs (AMD EPYC).", "PBEsol+U relaxation, 2 runs (48 atoms, spin-polarised): 30 s (18 k-points, 12 steps) and 51 s (75 k-points, 2 steps) on 16 vCPUs (AMD EPYC).", "PBEsol+U single point with band energies, 2 runs (48 atoms, 75 k-points, spin-polarised): 64 s (bands at 45 k-points) and 78 s (bands at 86 k-points) on 16 vCPUs (AMD EPYC).", "PBEsol+U DFPT permittivity and Born charges with their ground state (48 atoms, 32 k-points, further k-points of its own for the field's response, spin-polarised): 2.0 min on 16 vCPUs (AMD EPYC).", "phono3py and FourPhonon, phonon Boltzmann transport with three-phonon scattering and randomly sampled four-phonon processes, after a fit of force constants to given forces (24 atoms, 225 three-phonon q-points): 23 min on 16 vCPUs (AMD EPYC).", "Together these used 25 vCPU-hours."]}}